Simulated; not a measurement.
{"material": "Ag(111) on PtSi(210) (MnP structure)", "family": "metal films on silicides and a germanide", "design": {"metal": "Ag(111)", "substrate": "PtSi(210)"}, "interface": "Ag(111) on PtSi(210) (MnP structure)", "metal_structure": "fcc", "model": "A clean film on a clean face, at 0 K. It is strained to a common cell with at least six of its atoms to a layer, and never to a smaller one or a multiple of that, even where the two lattices match, so it usually meets the face at many different sites. The work of adhesion is the work to part them, or twice the metal's surface energy if that is less. The contact angle follows from it by the Young–Dupré equation.", "method": "r²SCAN+rVV10 with PAW at 450 eV, in the DFT code. The learned potential PET-MAD searched for the face's reconstruction and the film's placing, and DFT relaxed the lowest that it found, with the ceramic's lower half held and the film's outer layers rigid. There is no dipole correction. Each material's crystal and surface energy, and an insulator's band edges, were calculated once beforehand, and aren't among this design's timed runs.", "check_against_measurements": {"summary": "No measurement of wetting was found for these crystals, so the values are unchecked. On insulating oxides and halides, the same method's changes were 0.73 J/m² off, against 0.84 for predicting none.", "properties": {}}, "known_limit": "The work to part is the strained film's, while the metal's surface energy is the unstrained one. The contact angle, the cap on the work of adhesion and any interface energy therefore mix the two, and may be biased where the strain changes the film's area by over 5%, as it does in this cell. The size of that bias wasn't calculated.", "warnings": ["To fit the cell, the film is strained by over 7% in one direction, far more than a thick film would hold. The work to part is that strained film's, while the metal's surface energy, which sets the contact angle and caps the work of adhesion, is the unstrained one."], "work_of_adhesion_J_per_m2": 2.1, "work_to_part_J_per_m2": 2.1, "work_to_part_before_sides_relax_J_per_m2": 2.25, "work_to_part_by_PET_MAD_J_per_m2": 1.55, "given_back_as_sides_relax_J_per_m2": {"film": 0.1, "ceramic": 0.05}, "contact_angle_degrees": 46, "metal_surface_energy_J_per_m2": 1.24, "ceramic_surface_energy_mean_of_both_faces_J_per_m2": 1.63, "first_layer_above_highest_ceramic_atom_angstrom": 1.96, "first_layer_to_nearest_ceramic_atom": {"Ag–Si": {"least_angstrom": 2.48, "mean_angstrom": 2.84, "film_atoms": 8, "film_atoms_near_the_least": 6, "near_means_within_angstrom": 0.35}, "Ag–Pt": {"least_angstrom": 2.8, "mean_angstrom": 2.91, "film_atoms": 8, "film_atoms_near_the_least": 8, "near_means_within_angstrom": 0.35}}, "in_the_top_angstrom_of_a_cell_of_the_bare_face": "2 Si and 2 Pt", "area_angstrom2": 54.1, "film_principal_strains": [0.0296, -0.0864], "angle_as_laid_between_film_shortest_in_plane_bond_and_face_shortest_repeat_degrees": 0.0, "k_mesh": [4, 3, 1], "crystals": ["PtSi is indexed in Pnma, with a = 5.602 Å, b = 3.598 Å, c = 5.934 Å, as DFT relaxed it. It started from the Crystallography Open Database's entry 2106969, which PET-MAD relaxed first."], "structure_relaxed_by_PET_MAD": {"cell_angstrom": [[0.0, 5.934, 0.0], [-9.12, 0.0, 0.0], [0.0, 0.0, 28.439]], "elements": ["Si", "Si", "Pt", "Pt", "Pt", "Pt", "Si", "Si", "Si", "Si", "Pt", "Pt", "Pt", "Pt", "Si", "Si", "Si", "Si", "Pt", "Pt", "Pt", "Pt", "Si", "Si", "Si", "Si", "Pt", "Pt", "Pt", "Pt", "Si", "Si", "Ag", "Ag", "Ag", "Ag", "Ag", "Ag", "Ag", "Ag", "Ag", "Ag", "Ag", "Ag", "Ag", "Ag", "Ag", "Ag", "Ag", "Ag", "Ag", "Ag", "Ag", "Ag", "Ag", "Ag", "Ag", "Ag", "Ag", "Ag", "Ag", "Ag", "Ag", "Ag"], "positions_angstrom": [[-1.328, 3.705, 5.5], [-5.888, 5.193, 5.501], [-3.506, 4.781, 5.881], [-8.067, 4.117, 5.883], [-4.966, 1.045, 6.846], [-0.406, 1.92, 6.846], [-2.42, 0.64, 6.981], [-6.98, 2.326, 6.982], [-8.96, 5.568, 7.447], [-4.399, 3.331, 7.444], [-6.331, 4.703, 8.015], [-1.772, 4.196, 8.015], [-7.828, 1.145, 8.986], [-3.268, 1.822, 8.986], [-5.278, 0.489, 9.333], [-0.718, 2.478, 9.333], [-7.187, 3.412, 9.797], [-2.622, 5.491, 9.799], [-0.061, 4.783, 10.127], [-4.613, 4.121, 10.125], [-1.52, 1.198, 11.177], [-6.079, 1.77, 11.172], [-8.087, 0.425, 11.668], [-3.525, 2.545, 11.671], [-5.454, 5.389, 12.051], [-0.896, 3.516, 12.062], [-2.907, 4.808, 12.26], [-7.461, 4.095, 12.244], [-4.418, 1.145, 13.383], [-8.971, 1.825, 13.383], [-1.959, 0.567, 13.646], [-6.513, 2.41, 13.644], [-5.17, 3.035, 15.771], [-11.995, 1.6, 15.778], [-9.694, 3.095, 15.801], [-7.438, 1.457, 15.802], [-5.15, 5.898, 15.828], [-12.006, 4.468, 15.176], [-9.717, 5.952, 15.77], [-7.438, 4.533, 15.103], [-5.718, 4.495, 18.176], [-12.552, 3.052, 18.095], [-10.281, 4.505, 18.159], [-7.986, 3.034, 18.126], [-5.715, 1.53, 18.203], [-12.544, 5.973, 18.126], [-10.273, 1.54, 18.191], [-7.993, 5.949, 18.114], [-6.28, 5.983, 20.586], [-4.0, 4.499, 20.586], [-10.84, 5.983, 20.586], [-8.56, 4.499, 20.586], [-6.28, 3.016, 20.586], [-4.0, 1.532, 20.586], [-10.84, 3.016, 20.586], [-8.56, 1.532, 20.586], [-4.76, 3.016, 22.939], [-11.6, 1.532, 22.939], [-9.32, 3.016, 22.939], [-7.04, 1.532, 22.939], [-4.76, 5.983, 22.939], [-11.6, 4.499, 22.939], [-9.32, 5.983, 22.939], [-7.04, 4.499, 22.939]]}, "structure_relaxed_by_DFT": {"cell_angstrom": [[0.0, 5.934, 0.0], [-9.12, 0.0, 0.0], [0.0, 0.0, 28.439]], "elements": ["Si", "Si", "Pt", "Pt", "Pt", "Pt", "Si", "Si", "Si", "Si", "Pt", "Pt", "Pt", "Pt", "Si", "Si", "Si", "Si", "Pt", "Pt", "Pt", "Pt", "Si", "Si", "Si", "Si", "Pt", "Pt", "Pt", "Pt", "Si", "Si", "Ag", "Ag", "Ag", "Ag", "Ag", "Ag", "Ag", "Ag", "Ag", "Ag", "Ag", "Ag", "Ag", "Ag", "Ag", "Ag", "Ag", "Ag", "Ag", "Ag", "Ag", "Ag", "Ag", "Ag", "Ag", "Ag", "Ag", "Ag", "Ag", "Ag", "Ag", "Ag"], "positions_angstrom": [[-1.328, 3.705, 5.5], [-5.888, 5.193, 5.501], [-3.506, 4.781, 5.881], [-8.067, 4.117, 5.883], [-4.966, 1.045, 6.846], [-0.406, 1.92, 6.846], [-2.42, 0.64, 6.981], [-6.98, 2.326, 6.982], [-8.96, 5.568, 7.447], [-4.399, 3.331, 7.444], [-6.331, 4.703, 8.015], [-1.772, 4.196, 8.015], [-7.828, 1.145, 8.986], [-3.268, 1.822, 8.986], [-5.278, 0.489, 9.333], [-0.718, 2.478, 9.333], [-7.234, 3.424, 9.794], [-2.672, 5.476, 9.797], [-0.096, 4.78, 10.135], [-4.654, 4.12, 10.138], [-1.59, 1.218, 11.142], [-6.154, 1.748, 11.142], [-8.141, 0.411, 11.638], [-3.576, 2.556, 11.637], [-5.535, 5.357, 12.081], [-0.976, 3.547, 12.084], [-2.984, 4.825, 12.279], [-7.542, 4.076, 12.268], [-4.479, 1.171, 13.314], [-9.037, 1.8, 13.318], [-2.029, 0.602, 13.606], [-6.584, 2.376, 13.603], [-5.211, 3.026, 15.674], [-12.038, 1.606, 15.707], [-9.724, 3.097, 15.719], [-7.48, 1.455, 15.728], [-5.175, 5.897, 15.743], [-12.04, 4.456, 15.142], [-9.763, 5.964, 15.686], [-7.474, 4.548, 15.087], [-5.724, 4.485, 18.066], [-12.556, 3.051, 18.003], [-10.287, 4.506, 18.061], [-7.993, 3.032, 18.023], [-5.718, 1.528, 18.096], [-12.551, 5.968, 18.024], [-10.277, 1.537, 18.09], [-7.996, 5.942, 18.016], [-6.272, 5.984, 20.46], [-3.992, 4.5, 20.46], [-10.832, 5.984, 20.46], [-8.552, 4.5, 20.46], [-6.272, 3.016, 20.46], [-3.992, 1.533, 20.46], [-10.832, 3.016, 20.46], [-8.552, 1.533, 20.46], [-4.752, 3.016, 22.813], [-11.592, 1.533, 22.813], [-9.312, 3.016, 22.813], [-7.032, 1.533, 22.813], [-4.752, 5.984, 22.813], [-11.592, 4.5, 22.813], [-9.312, 5.984, 22.813], [-7.032, 4.5, 22.813]]}, "run_times": ["search of a film's placings with PET-MAD (64 atoms): 88 s on 16 vCPUs (AMD EPYC).", "r²SCAN+rVV10 relaxation of a slab, 5 runs (32 to 64 atoms): 50 to 173 s each on 16 vCPUs (AMD EPYC, Intel Xeon)."]}